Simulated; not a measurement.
{"material": "amorphous SiO₂/largely crystalline HfO₂ with an oxide layer of 75% Ac and 25% Pm", "family": "dipole layers between amorphous silica and largely crystalline hafnia", "design": {"dopant": "Ac", "codopant": "Pm", "share": 25}, "added_cations_1e14_per_cm2": {"Ac": 5.44, "Pm": 1.81}, "method": "Learned potentials made this structure. NEP89 quenched the two films, and PET-MAD relaxed them, and then, with every mass set to 25 u, melted the middle of the stack at 5000 K, held it at 3200 K for 4.5 ps, cooled it to 1400 K in 9 ps and then to 100 K, and relaxed it. r²SCAN in our DFT code at 500 eV (PAW, Γ point, dipole correction) then relaxed it for up to 12 steps, towards 0.12 eV/Å. Atoms tagged 0 stayed where the potentials put them, and those tagged 2 moved as one body. The undoped stacks' and crystalline oxides' values were calculated beforehand in our DFT code, with the same PAW files. A threshold shift is the vacuum step of a blank, which is the same stack with a layer of HfO₂, less this stack's. The learned potential is poor for open 4f shells, so it melted La in place of Pm, and only the DFT relaxation tells the two apart. There Pm is trivalent, with its 4f electrons held in the core, so their levels are left out of the gap.", "check_against_measurements": "This method missed its check: for six elements, differences between mean shifts were 0.32 V off, where 0.25 was allowed and predicting no change gives 0.44. That supports a large change's direction, and not its size. The other quantities are unchecked. No measured shift was compared for Ac. No measured shift was compared for Pm.", "limits": "There is no silicon channel, gate metal or fixed charge, and the layer was put at the interface by hand. The potentials have no explicit long-range electrostatics. PET-MAD's energies favour large dipoles more than r²SCAN's do, so it probably exaggerates differences between layers. The slab's free faces can set its gap. The melt's height is fixed by an assumed volume for each oxide, which the added thickness mostly repeats.", "note": "This is one small glass. Its step scatters from glass to glass by 0.6 to 1.2 V, depending on the layer, so only the mean of many is a prediction. A state's shares are as our DFT code divides it among the atoms, and another division would give other shares.", "caution": "Some of these results are doubtful; see the notes after them.", "zero_of_the_shifts": "The blank only adds HfO₂ to HfO₂, which should shift nothing, yet its vacuum step lies 0.26 ± 0.05 V from that of the stack with no layer, for an unknown cause. So the zero of these shifts is unsure by about that much, and those from the blank were mostly more negative than the measured ones.", "threshold_shift_of_all_cells_V": {"mean": -0.536, "standard_error": 0.059, "cells": 127, "mean_from_the_stack_with_no_layer": -0.267}, "r2SCAN": {"vacuum_step_hafnia_less_silica_eV": -0.989, "slab_gap_eV": 4.039, "highest_filled_state_shares": {"Si": 0.0, "O": 0.93, "Hf": 0.02, "Ac": 0.03, "Pm": 0.02}, "lowest_empty_state_shares": {"Si": 0.0, "O": 0.39, "Hf": 0.6, "Ac": 0.0, "Pm": 0.0}, "threshold_shift_V": -1.033, "largest_force_left_eV_per_angstrom": 1.208, "dopants": {"Ac": {"effective_coordination_number": 5.69, "oxygen_bond_angstrom": 2.537, "share_of_its_oxygens_on_Si": 0.5, "share_of_its_oxygens_on_Hf": 0.54}, "Pm": {"effective_coordination_number": 3.85, "oxygen_bond_angstrom": 2.283, "share_of_its_oxygens_on_Si": 0.38, "share_of_its_oxygens_on_Hf": 0.25}}, "Si_O_Si_bridges": 41, "oxygens_on_one_Si": 14, "O_O_bonds": 0}, "structure_from_the_learned_potentials": {"cell_angstrom": [10.5, 10.5, 30.0], "elements": "Si O Si O Si O Si Si O O O Si O Si O O O Si O O O O Si O Si O O O O Si O O O O O O Si Si Si Si Si O O O O O Si O O O O O O O O O Si O O O Si Si O O O Si O Si O O Si Si O O Hf Hf O O Hf O Hf O O O O Hf Hf O Hf O Hf O O Hf O O O O O Hf O Hf O O O O Hf O O O O Hf O O Hf O O Hf Hf O O Hf O Hf Hf O Hf O O O Hf O O O Hf O O O O O O Hf Hf O Ac O O O O Pm Ac O Pm O O O Ac Ac O O Ac O Ac O", "tags": "01010000111111011111110110011001001011101000011110000010000101001101001012122112212112211222111221112121111122121111221112221212122122122212122211111111111111111111", "positions_angstrom": [[3.743, 9.258, 7.351], [5.678, 2.93, 11.059], [0.996, 9.025, 6.509], [1.632, 10.24, 10.115], [5.669, 6.847, 7.517], [3.729, 0.395, 7.564], [1.188, 6.043, 6.19], [9.689, 3.949, 5.958], [7.013, 7.712, 17.411], [2.463, 5.938, 11.73], [9.468, 6.637, 19.033], [8.704, 0.826, 9.314], [1.202, 7.613, 10.27], [3.526, 4.749, 11.811], [6.398, 7.084, 8.942], [4.883, 8.827, 17.089], [3.37, 3.824, 13.129], [6.29, 8.61, 16.178], [3.537, 1.32, 10.902], [8.453, 9.783, 9.757], [5.899, 7.7, 14.914], [9.093, 1.659, 13.287], [3.985, 4.706, 6.311], [6.886, 9.784, 12.114], [5.976, 2.925, 16.492], [5.349, 4.508, 5.385], [6.988, 3.467, 7.219], [9.132, 1.555, 10.705], [6.011, 4.339, 17.329], [10.188, 5.199, 8.624], [9.614, 4.097, 7.586], [0.934, 1.286, 12.019], [8.946, 6.193, 8.908], [3.477, 3.138, 6.55], [0.37, 5.012, 10.128], [4.702, 2.614, 8.631], [6.316, 4.347, 11.639], [8.128, 9.23, 11.268], [4.306, 2.585, 10.215], [4.295, 1.884, 7.247], [9.832, 0.939, 12.074], [2.595, 9.152, 6.201], [4.532, 5.652, 7.561], [8.241, 4.316, 5.253], [0.747, 9.041, 8.12], [3.327, 3.857, 10.486], [0.976, 6.244, 11.086], [8.018, 7.613, 11.009], [0.036, 6.393, 12.363], [8.18, 1.117, 6.215], [0.695, 7.567, 5.842], [9.844, 1.242, 8.224], [0.072, 10.287, 6.021], [0.232, 5.026, 5.372], [9.511, 9.773, 12.119], [2.716, 5.594, 5.786], [6.854, 4.629, 6.068], [5.634, 1.477, 6.434], [7.288, 1.22, 8.626], [5.034, 5.365, 11.887], [9.772, 1.103, 6.573], [3.534, 3.474, 14.695], [5.046, 8.304, 7.014], [3.22, 8.6, 8.744], [7.281, 5.129, 10.586], [7.655, 6.535, 9.833], [6.85, 6.189, 6.577], [1.723, 8.834, 9.362], [0.929, 5.877, 7.801], [10.278, 2.436, 5.774], [2.235, 0.426, 11.447], [7.044, 1.832, 7.129], [4.818, 10.108, 19.325], [3.127, 3.098, 22.734], [5.487, 1.51, 19.353], [1.878, 6.59, 24.321], [5.982, 4.845, 24.744], [7.437, 1.069, 19.633], [3.008, 10.004, 20.463], [0.732, 4.841, 24.747], [1.879, 3.093, 24.321], [4.394, 1.402, 21.105], [8.377, 3.092, 22.735], [9.522, 1.377, 21.118], [1.897, 1.165, 20.397], [9.79, 8.34, 23.216], [7.129, 3.093, 24.321], [4.22, 6.554, 18.864], [2.805, 2.847, 20.709], [0.734, 8.341, 24.741], [4.541, 8.345, 23.216], [5.656, 10.094, 22.931], [4.244, 4.964, 21.06], [5.287, 4.757, 19.301], [0.767, 4.901, 17.436], [0.734, 1.343, 24.744], [8.376, 6.596, 22.734], [1.79, 8.43, 20.816], [0.509, 7.829, 17.012], [5.595, 8.175, 19.01], [3.175, 4.846, 24.693], [8.265, 6.839, 20.654], [0.404, 6.589, 22.931], [3.997, 3.114, 19.105], [4.374, 8.172, 20.934], [1.592, 6.567, 19.177], [8.612, 10.125, 20.517], [9.62, 8.356, 21.059], [0.407, 3.093, 22.93], [3.125, 10.092, 22.733], [7.188, 8.642, 20.225], [9.791, 4.841, 23.218], [2.561, 8.178, 14.916], [6.486, 3.34, 20.081], [1.182, 3.317, 16.3], [1.019, 1.702, 17.313], [8.426, 1.346, 24.692], [1.878, 10.091, 24.318], [0.545, 8.4, 18.948], [9.305, 3.534, 18.836], [7.123, 3.968, 12.956], [9.792, 1.343, 23.217], [5.983, 1.343, 24.746], [7.127, 6.594, 24.32], [8.409, 2.948, 20.51], [3.176, 8.343, 24.691], [2.961, 6.693, 20.661], [3.175, 1.345, 24.686], [6.676, 6.185, 19.651], [8.423, 4.844, 24.689], [4.541, 4.844, 23.217], [9.262, 4.89, 21.037], [8.426, 8.344, 24.693], [8.375, 10.094, 22.735], [0.195, 4.981, 19.361], [5.655, 3.093, 22.932], [3.126, 6.593, 22.734], [5.984, 8.346, 24.744], [0.297, 10.284, 15.439], [0.402, 10.092, 22.931], [9.662, 9.904, 18.827], [4.543, 1.343, 23.215], [7.129, 10.093, 24.322], [5.655, 6.595, 22.93], [8.427, 5.713, 16.862], [10.03, 3.433, 15.366], [2.868, 4.637, 15.615], [5.07, 3.122, 15.095], [2.616, 9.803, 12.5], [4.371, 8.516, 13.343], [2.686, 6.751, 16.833], [4.661, 10.399, 14.458], [9.37, 0.799, 16.776], [2.253, 9.429, 18.528], [7.418, 2.468, 15.952], [7.28, 9.878, 15.81], [6.672, 1.027, 13.909], [2.815, 0.043, 16.227], [2.561, 2.246, 15.072], [1.611, 4.45, 20.617], [9.424, 4.361, 13.303], [5.301, 1.701, 17.328], [0.186, 8.264, 14.301], [9.272, 6.24, 14.844]]}, "structure_after_r2SCAN": {"cell_angstrom": [10.5, 10.5, 30.0], "elements": "Si O Si O Si O Si Si O O O Si O Si O O O Si O O O O Si O Si O O O O Si O O O O O O Si Si Si Si Si O O O O O Si O O O O O O O O O Si O O O Si Si O O O Si O Si O O Si Si O O Hf Hf O O Hf O Hf O O O O Hf Hf O Hf O Hf O O Hf O O O O O Hf O Hf O O O O Hf O O O O Hf O O Hf O O Hf Hf O O Hf O Hf Hf O Hf O O O Hf O O O Hf O O O O O O Hf Hf O Ac O O O O Pm Ac O Pm O O O Ac Ac O O Ac O Ac O", "tags": "01010000111111011111110110011001001011101000011110000010000101001101001012122112212112211222111221112121111122121111221112221212122122122212122211111111111111111111", "positions_angstrom": [[3.743, 9.258, 7.351], [5.707, 2.935, 10.989], [0.996, 9.025, 6.509], [1.634, 10.215, 10.109], [5.669, 6.847, 7.517], [3.729, 0.395, 7.564], [1.188, 6.043, 6.19], [9.689, 3.949, 5.958], [7.427, 8.501, 17.368], [2.39, 5.804, 11.789], [9.945, 7.304, 18.862], [8.715, 0.849, 9.335], [1.283, 7.535, 10.221], [3.562, 4.714, 11.764], [6.398, 7.084, 8.942], [5.205, 9.35, 16.936], [3.567, 3.678, 13.021], [6.645, 9.231, 16.093], [3.584, 1.281, 10.885], [8.511, 9.79, 9.721], [6.564, 8.32, 14.759], [9.207, 1.669, 13.354], [3.985, 4.706, 6.311], [6.973, 9.944, 12.036], [6.364, 3.877, 16.301], [5.349, 4.508, 5.385], [6.988, 3.467, 7.219], [9.16, 1.566, 10.736], [6.12, 5.262, 17.158], [10.188, 5.199, 8.624], [9.614, 4.097, 7.586], [1.026, 1.254, 12.016], [8.946, 6.193, 8.908], [3.477, 3.138, 6.55], [0.401, 4.939, 10.077], [4.702, 2.614, 8.631], [6.339, 4.365, 11.55], [8.201, 9.269, 11.249], [4.308, 2.564, 10.207], [4.295, 1.884, 7.247], [9.918, 0.961, 12.099], [2.595, 9.152, 6.201], [4.532, 5.652, 7.561], [8.241, 4.316, 5.253], [0.747, 9.041, 8.12], [3.327, 3.842, 10.427], [0.966, 6.175, 11.037], [7.986, 7.654, 11.002], [-0.041, 6.429, 12.229], [8.18, 1.117, 6.215], [0.695, 7.567, 5.842], [9.844, 1.242, 8.224], [0.072, 10.287, 6.021], [0.232, 5.026, 5.372], [9.6, 9.801, 12.062], [2.716, 5.594, 5.786], [6.854, 4.629, 6.068], [5.634, 1.477, 6.434], [7.288, 1.22, 8.626], [5.049, 5.392, 11.756], [9.772, 1.103, 6.573], [3.773, 3.778, 14.64], [5.046, 8.304, 7.014], [3.22, 8.6, 8.744], [7.316, 5.132, 10.518], [7.665, 6.56, 9.832], [6.85, 6.189, 6.577], [1.726, 8.81, 9.362], [0.929, 5.877, 7.801], [10.278, 2.436, 5.774], [2.303, 0.366, 11.434], [7.044, 1.832, 7.129], [5.319, 10.842, 19.159], [3.62, 3.81, 22.606], [5.992, 2.25, 19.192], [2.372, 7.302, 24.193], [6.475, 5.557, 24.616], [7.875, 1.783, 19.634], [3.51, 10.761, 20.354], [1.225, 5.553, 24.619], [2.372, 3.804, 24.193], [4.876, 2.127, 20.97], [8.87, 3.804, 22.607], [10.023, 2.076, 20.981], [2.358, 1.917, 20.371], [10.284, 9.052, 23.088], [7.622, 3.805, 24.193], [4.662, 7.273, 18.84], [3.284, 3.59, 20.599], [1.227, 9.053, 24.613], [5.034, 9.056, 23.088], [6.149, 10.806, 22.803], [4.723, 5.642, 20.973], [5.72, 5.477, 19.236], [1.532, 5.072, 17.592], [1.227, 2.055, 24.616], [8.869, 7.308, 22.606], [2.288, 9.137, 20.7], [1.388, 8.615, 16.925], [6.017, 8.909, 18.918], [3.668, 5.558, 24.565], [8.781, 7.558, 20.5], [0.898, 7.301, 22.803], [4.46, 3.818, 18.955], [4.848, 8.916, 20.847], [2.025, 7.23, 19.053], [9.126, 10.821, 20.315], [10.118, 9.05, 20.95], [0.9, 3.805, 22.802], [3.618, 10.804, 22.605], [7.678, 9.326, 20.095], [10.284, 5.553, 23.09], [3.135, 8.192, 14.733], [6.949, 4.072, 19.938], [1.55, 3.493, 16.359], [1.167, 1.782, 17.095], [8.919, 2.058, 24.564], [2.371, 10.803, 24.19], [1.096, 9.116, 18.802], [9.683, 4.312, 18.708], [7.115, 3.923, 12.854], [10.285, 2.055, 23.089], [6.476, 2.055, 24.618], [7.62, 7.306, 24.192], [8.87, 3.636, 20.369], [3.669, 9.055, 24.563], [3.393, 7.402, 20.563], [3.668, 2.056, 24.558], [7.158, 6.852, 19.538], [8.916, 5.556, 24.561], [5.034, 5.556, 23.089], [9.778, 5.591, 20.94], [8.92, 9.055, 24.565], [8.868, 10.806, 22.607], [0.676, 5.656, 19.264], [6.148, 3.805, 22.804], [3.619, 7.305, 22.606], [6.477, 9.058, 24.616], [0.575, 10.418, 14.913], [0.896, 10.804, 22.803], [10.077, 10.464, 18.646], [5.036, 2.055, 23.087], [7.622, 10.805, 24.194], [6.148, 7.307, 22.802], [8.552, 6.374, 16.88], [10.556, 3.317, 15.179], [2.924, 4.984, 15.282], [5.358, 3.76, 14.995], [2.708, 9.692, 12.425], [4.739, 8.787, 13.338], [3.217, 6.937, 16.768], [4.803, 10.742, 14.236], [9.755, 1.155, 16.029], [2.752, 10.27, 18.538], [7.876, 3.976, 15.724], [7.457, 10.641, 15.771], [6.689, 1.458, 13.706], [2.959, 0.122, 16.058], [3.089, 2.499, 15.328], [2.106, 5.226, 20.583], [9.353, 4.609, 13.539], [6.124, 2.576, 17.196], [0.8, 8.279, 13.943], [9.931, 6.517, 15.012]]}, "notes_on_the_results": {"known_limit": "Where our DFT code holds a lanthanide's 4f shell in the core, it uses pslibrary's PAW files with an added f projector. That projector was set by agreement with VASP, so a repeat in VASP isn't wholly independent. "}, "run_times": ["melt and quench of 2 cells with the learned potential PET-MAD, 64 runs (164 atoms): 2,032 to 6,404 s each on 4 vCPUs (AMD EPYC, Intel Xeon).", "r²SCAN relaxation in our DFT code, 127 runs (164 atoms): 385 to 2,608 s each on 16 vCPUs (AMD EPYC, Intel Xeon).", "HSE06 single point in our DFT code, 4 runs (164 atoms): 927 to 1,540 s each on 16 vCPUs (AMD EPYC)."]}